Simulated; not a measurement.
{"formula": "Pr", "space_group": "Fm-3m", "property": "optical response and colour of a metal", "method": {"name": "r²SCAN", "program": "our DFT code", "known_error": "In our tests on 21 metals, its reflectance near 633 nm missed the measured one by 4 percentage points in the median, but by 19 to 28 in copper, TiN and AuAl₂, and in an earlier test by 38 in VN."}, "notes": ["The spectrum is that of independent particles, without local fields or spin–orbit coupling. The free electrons' damping isn't calculated, but taken as 0.1 eV. The transitions between bands are smeared by 0.1 eV, and their lifetimes, which would smooth peaks and dips, are left out.", "A reflectance is a flat surface's at normal incidence, and the colour is that of its mirror reflection in daylight. They and ε are means over polarisations. The film is free-standing and has that mean ε, and the sunlight is AM1.5G. The sphere is far smaller than the wavelength, and a value for a range is a mean over photon energy. The dip is the lowest clear local minimum from 390 to 750 nm, and its place is only rough.", "The 4f electrons of Pr are held in the core, so every transition from or to them is missing.", "The lowest plasmon is taken as the first energy at which ε₁ rises through zero with an ε₂ under 2, or under 5 if that zero is sharp. The strongest peak of energy loss can lie far higher.", "The remaining notes are on the crystal's structure and ground state.", "A real form can lie above another if it is made at high pressure or temperature. DFT can also misrank two forms, as r²SCAN puts rutile above anatase, and hcp Co above bcc.", "Pr is calculated as trivalent, with its 4f electrons held in the core, so their moment and levels are left out. Its PAW file is pslibrary's, regenerated with an added f projector that was set by agreement with VASP."], "caution": "The crystal's structure or ground state is in some doubt; see the notes after the results.", "structure": {"cell": {"a": 5.273}, "sites": [["Pr", "4a", 0, 0, 0]], "relaxed_in": "r²SCAN", "starting_structure": "a measured one from the Crystallography Open Database"}, "values": {"lowest_plasmon_eV": 6.64, "interband_onset_eV": null, "reflectance_percent": {"450 nm": 60, "550 nm": 61, "633 nm": 65, "650 nm": 66}, "permittivity_at_633_nm": {"ε1": -9.9, "ε2": 17}, "dip_in_reflectance": {"wavelength_nm": 450, "reflectance_percent": 60}, "interband_ε2": {"0.5 eV": 38, "0.75 eV": 51, "1 eV": 53, "1.25 eV": 44, "1.5 eV": 27, "2 eV": 16, "3 eV": 12, "5 eV": 2.4}, "plasmonic_quality_−ε1/ε2_at_633_nm": 0.59, "colour_CIELAB": {"L*": 83, "a*": 1, "b*": 1, "C*": 2}, "sunlight_absorbed_by_an_opaque_piece_percent": 32, "daylight_through_a_10_nm_film_percent": 25, "absorption_of_a_small_sphere_in_water_um2_per_um3": {"400 to 700 nm": 17, "700 to 1350 nm": 3.7}, "mean_interband_ε2_from_800_to_2500_nm": 45}, "ground_state": {"method": "r²SCAN", "program": "our DFT code", "energy_above_hull_meV_per_atom": 11, "magnetic_order_without_4f_moments": "none"}, "notes_on_the_results": {"notes": ["With the transitions between bands, the lowest plasmon lies at 6.64 eV, where the mean ε₁ rises through zero and ε₂, with the free electrons' part, is 0.76.", "Up to 8 eV, the mean ε₂ of the transitions between bands has local peaks of 52 at 0.9 eV, 2.9 at 5.4 eV and 3.2 at 7.0 eV. It is already over 1 at 0.3 eV, the lowest energy that is looked at, so no onset is given. A clear window, in which it stays under 1 just above the plasmon, is looked for only where the plasmon lies under 5 eV.", "Between 0.5 and 5 eV, a small sphere of it in water absorbs with its most prominent peak at 4.84 eV, where its cross-section for each volume is 227 μm² per μm³ and ε is −3.4 + 2.3i. The sphere's plasmon needs ε₁ near −3.5 and a small ε₂.", "The remaining notes are on the crystal's structure and ground state.", "Its volume ends 7% larger than in the measured structure from which it began, which is beyond the usual error.", "Another structure of this formula, a measured one (COD 9008527) in space group P6_3/mmc, lies 11 meV per atom below the crystal."]}, "run_times": {"this_property": ["Our DFT code, r²SCAN single point with independent-particle optics (1 atom, 12×12×12 k-mesh, 16 empty bands): 7 s on 4 vCPUs (AMD EPYC)."]}}